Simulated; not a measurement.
{"formula": "Ca11AlSb9", "space_group": "Iba2", "property": "orbital make-up of the electronic states", "method": {"name": "r²SCAN+rVV10, with Löwdin's projections of the states", "program": "our DFT code", "known_error": "In our tests on 61 crystals, our DFT code and VASP agreed within 0.05 eV on a centre and 1 point on a share nine times in ten, but another choice of orbitals often changes a share by 10 to 60% of itself, and typically moves a centre by 0.1 eV, or by 0.3 for an early metal's d and 0.7 for a metal's p."}, "notes": ["Our DFT code projects the states on free atoms' orbitals, made orthogonal by Löwdin's method, and our own script averages over energy, so counts and shares are approximate.", "A shell's centre is the mean energy of the middle 80% of its filled states, over all its element's atoms, and its marks are the means around their 10% and 90% points. Its count includes its share of the bonds, so a formally empty shell has one too.", "Energies are from the valence-band top, and states are counted down to −17 eV. A shell may have gaps between its marks, so its centre is a mean and needn't be a level. Weight in a distant band can pull a mark far out, and the centre too.", "The shares of the highest filled and the lowest empty state are means over any states that are degenerate with them. Those within 0.3 eV can differ, since a flatter band nearby can outweigh that state.", "The rest of the states lies in shells that aren't named, such as most elements' outer s, or in no orbital, as between the atoms. Most metals' empty p shells aren't projected on, so their neighbours' counts and shares take in part of that weight.", "The empty d shell of Ca is projected on for the shares, and not for the counts.", "The d shell of Ca is wide enough to take in part of the neighbours' states, so its weight in the filled states can be too high.", "These states are calculated without spin–orbit coupling, which would split Sb 5p.", "The remaining notes are on the crystal's structure and ground state.", "The gap in r²SCAN+rVV10 is typically 20 to 30% too narrow, by our tests.", "With spin–orbit coupling a gap in r²SCAN+rVV10 is usually too narrow, so it needn't be nearer the real one than the gap without."], "caution": "The crystal's structure or ground state is in some doubt; see the notes after the results.", "values": {"filled_shells": {"Al 3p": {"electrons_per_atom": 2.2, "centre_eV": null, "lower_mark_eV": null, "upper_mark_eV": -1.2}, "Sb 5s": {"electrons_per_atom": 1.7, "centre_eV": -8.72, "lower_mark_eV": -9.9, "upper_mark_eV": -6.1}, "Sb 5p": {"electrons_per_atom": 4.7, "centre_eV": -1.81, "lower_mark_eV": -3.5, "upper_mark_eV": -0.7}}, "shares_within_0.3_eV_of_the_valence_band_top_percent": {"Sb 5p": 74, "Ca 3d": 19, "Sb 5s": 2, "Al 3p": 2, "the rest": 4}, "shares_within_0.3_eV_of_the_conduction_band_bottom_percent": {"Ca 3d": 61, "Sb 5p": 13, "Al 3p": 6, "Sb 5s": 2, "the rest": 19}, "shares_of_the_highest_filled_state_percent": {"Sb 5p": 84, "Ca 3d": 10, "Al 3p": 3, "Sb 5s": 1, "the rest": 3}, "shares_of_the_lowest_empty_state_percent": {"Ca 3d": 55, "Sb 5p": 17, "Al 3p": 4, "Sb 5s": 2, "the rest": 22}}, "structure": {"cell": {"a": 11.769, "b": 12.456, "c": 16.72}, "sites": [["Ca", "4a", 0, 0, 0], ["Ca", "8c", 0.0728, 0.2761, 0.0188], ["Ca", "8c", 0.0925, 0.2741, 0.3383], ["Ca", "8c", 0.1611, 0.1754, 0.6786], ["Ca", "8c", 0.1833, 0.4423, 0.8067], ["Ca", "8c", 0.1829, 0.4475, 0.5507], ["Al", "4a", 0, 0, 0.2812], ["Sb", "4b", 0, 0.5, 0.4273], ["Sb", "8c", 0.0355, 0.3905, 0.181], ["Sb", "8c", 0.1306, 0.1144, 0.1761], ["Sb", "8c", 0.1425, 0.1353, 0.8651], ["Sb", "8c", 0.1764, 0.1777, 0.4972]], "relaxed_in": "r²SCAN+rVV10", "starting_structure": "a calculated one from the Materials Project"}, "ground_state": {"method": "r²SCAN+rVV10", "program": "our DFT code", "energy_above_hull_meV_per_atom": 2, "magnetic_order": "none"}, "notes_on_the_results": {"notes": ["Part of Al 3p lies far down, among the s bands, which pull its lower mark down to −9.0 eV, and can pull its centre too, which comes out at −4.19 eV, so neither is given as a value.", "The remaining notes are on the crystal's structure and ground state.", "The ground state's band edges weren't searched for again with spin–orbit coupling, so its gap with that may be too wide."]}, "run_times": {"this_property": ["Our DFT code, r²SCAN+rVV10 single point with density of states, 2 runs (42 atoms, 3×3×3 k-mesh, 6×6×6 k-mesh for the density of states): 9.6 to 11 min each on 16 vCPUs (AMD EPYC).", "Of these, the runs added for the analysis of the shells (methods run: r²SCAN+rVV10) used 2.9 vCPU-hours.", "Of these, the runs added for the analysis of the band edges (methods run: r²SCAN+rVV10) used 2.5 vCPU-hours.", "A calculation may also rest on runs that weren't added for it."]}}